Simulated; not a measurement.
{"formula": "CsGa7", "space_group": "R-3m", "property": "phonon-limited electrical resistivity", "method": {"name": "Harmonic phonons and their coupling to the electrons by linear response in r²SCAN, without spin–orbit coupling, and then the Boltzmann equation, whose result our own script scales to the converged plasma energy", "program": "dft", "known_error": "In our tests it gave 0.35 to 1.6 times the measured resistivities of 37 compounds, and typically 0.85 times."}, "notes": ["The mesh of phonons stands for a supercell 12 Å wide. The electrons' smearing of 0.4 eV, with which the phonons were calculated, can hide a weak charge-density wave. For the sums over the Fermi surface, the phonons and their coupling were interpolated onto a much denser mesh.", "The resistivity that is given without an axis is the inverse of the conductivity's mean over directions, the mean free path is a mean too, and the plasma energy a root mean square.", "In our tests on 20 superconductors, λ in r²SCAN was typically 1.5 times the value inferred from experiment."], "caution": "Some of these results are doubtful; see the notes after them.", "structure": {"cell": {"a": 6.644, "c": 28.889}, "sites": [["Cs", "6c", 0, 0, 0.1936], ["Ga", "6c", 0, 0, 0.4549], ["Ga", "18h", 0.1329, 0.8671, 0.6848], ["Ga", "18h", 0.1396, 0.8604, 0.0752]], "relaxed_in": "r²SCAN", "starting_structure": "a measured one from the Crystallography Open Database"}, "values": {"resistivity_300K_microohm_cm": 100, "resistivity_by_axis_300K_microohm_cm": {"a": 70, "c": 740}, "resistivity_rise_300K_percent_per_K": 0.35, "resistivity_77K_microohm_cm": 20, "resistivity_of_8nm_wire_along_best_of_three_axes_300K_microohm_cm": 110, "current_weighted_mean_free_path_300K_nm": 10, "drude_lifetime_300K_fs": 7.3, "electronic_thermal_conductivity_by_wiedemann_franz_300K_W_per_m_K": 7.3, "plasma_energy_eV": 2.6, "plasma_energy_by_axis_eV": {"a": 3.1, "c": 0.98}, "root_mean_square_fermi_speed_1e6_m_per_s": 0.53, "states_of_both_spins_at_fermi_level_per_eV_per_atom": 0.21, "electron_phonon_coupling_lambda": 0.59, "transport_electron_phonon_coupling": 0.6, "phonon_energy_below_which_half_of_the_transport_coupling_lies_meV": 8.8, "phonon_energy_below_which_half_of_the_resistivity_at_77K_lies_meV": 7.4}, "ground_state": {"method": "r²SCAN", "program": "dft", "energy_above_hull_meV_per_atom": 0, "magnetic_order": "none"}, "notes_on_the_results": {"notes": ["In μΩ cm, the resistivity is 1207 times the transport coupling, λ_tr, over the square of the plasma energy in eV, times 0.98 for how fully 300 K excites the phonons, and times 0.94 for the rest: the current favours the states that scatter least, and the bands change within kT of the Fermi level. The rise with temperature and the value at 77 K are by Ziman's formula, which at 77 K lay 10 to 80% above the full Boltzmann equation in our tests.", "The wire is a square one along a, the best of three directions at right angles, whose walls scatter every electron diffusely. Wires in other directions may differ: in our two tests on cubic metals, they gave up to 7% more in NiAl, and about twice as much in ReO₃.", "The mean free path isn't scaled to the converged plasma energy, and its convergence with the mesh for the Fermi surface wasn't checked. With an eighth of the points on the mesh for the Fermi surface, the resistivity comes out 2% lower, and changes by up to 2% along single directions, and the wire's differs by 1%. The full mesh's density of states is within 3% of the converged one. The phonons' own mesh wasn't refined. At q = (0, 0, 1.5) and q = (0.5, 0, 0.5) in the reciprocal axes of the cell that is given, where a distortion would double the primitive cell, the phonons are merely interpolated, so an instability there could be missed."]}, "run_times": {"this_property": ["r²SCAN single point (16 atoms, 36 k-points): 7 s on 4 vCPUs (AMD EPYC).", "r²SCAN single point (16 atoms, 256 k-points): 15 s on 16 vCPUs (Intel Xeon).", "r²SCAN relaxation, 2 runs (16 atoms, 5 steps): 7 s (108 k-points) and 12 s (256 k-points) on 16 vCPUs (AMD EPYC).", "r²SCAN DFPT electron–phonon coupling with its ground state, Boltzmann resistivity and Eliashberg equations (16 atoms, 108 k-points, 4-point q-mesh, 2,048-point fine k- and q-mesh): 65 min on 60 vCPUs (Intel Xeon).", "Together these used 65 vCPU-hours."]}}